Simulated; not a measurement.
{"formula": "K4Pu3ZrO12", "space_group": "Im-3m", "property": "magnetic ground state among collinear orders", "method": {"name": "r²SCAN", "program": "dft", "known_error": "On compounds of Ce, Yb and the actinides in our tests, it told rightly whether a magnet has a net moment or is an antiferromagnet in 29 of 41, and gave moments to 30 of 43 that have no magnetic order."}, "notes": ["The moments are spins alone, and a site's is that within a sphere whose radius is about 0.4 of its atom's shortest bond.", "A label such as O1 counts that element's sites, in the structure's order.", "The values with spin–orbit coupling rest on a further run, with no atom moved and the spins started along c. All the others leave it out. A small change in an actinide's spin doesn't show that the coupling matters little.", "A partly filled 5f shell has several states in r²SCAN, and a calculation can end in one that is up to 0.1 eV per atom above the lowest, with another gap and another ranking of the magnetic orders.", "The moments on plutonium are the spins alone, without the orbital moment, which opposes the spin and is usually as large or larger. The real moments on plutonium, and their order, may be quite different, or they may vanish.", "r²SCAN puts the filled 5f levels of plutonium too high and the empty ones too low, so the real gap may be much wider than r²SCAN's, as it was by 1.5 to 2 eV in our tests of three dioxides."], "caution": "Some of these results are doubtful; see the notes after them.", "values": {"magnetic_order": "antiferromagnetic", "kind_of_order_is_decided_in_this_method": true, "net_moment_μB_per_formula_unit": 0.0, "site_moments_μB": {"Pu": [2.72, -2.72, 1.98, -1.98], "O1": [0.06, -0.06, 0.0], "O2": [0.06, -0.06, 0.03, -0.03]}, "with_spin_orbit": {"sizes_of_spin_moments_μB": {"Pu": {"from": 1.79, "to": 2.49}}}, "without_it_on_the_same_k_points": {"sizes_of_spin_moments_μB": {"Pu": {"from": 1.98, "to": 2.72}}}, "list_of_orders_from_another_structure_or_filling": [{"order": "the ground state's order (spins opposed in all of the Pu–Pu pairs at 4.22 Å and none at 5.95 Å)", "energy_meV_per_magnetic_atom": -2.4}, {"order": "parallel spins", "energy_meV_per_magnetic_atom": 0}, {"order": "spins opposed in 1/3 of the Pu–Pu pairs at 4.22 Å and all at 5.95 Å", "energy_meV_per_magnetic_atom": 0.1}, {"order": "spins opposed in 2/3 of the Pu–Pu pairs at 4.22 Å and all at 5.95 Å", "energy_meV_per_magnetic_atom": 1.0}]}, "structure": {"cell": {"a": 8.43}, "sites": [["K", "8c", 0.25, 0.25, 0.25], ["Pu", "6b", 0, 0.5, 0.5], ["Zr", "2a", 0, 0, 0], ["O", "12d", 0.25, 0, 0.5], ["O", "12e", 0.2516, 0, 0]], "relaxed_in": "r²SCAN", "starting_structure": "a calculated one from the Alexandria database"}, "ground_state": {"method": "r²SCAN", "program": "dft", "energy_above_hull_meV_per_atom": 32}, "notes_on_the_results": {"notes": ["By their coarse meshes of k-points, the list's energies can be several meV off.", "The runs in the list of orders had another structure, spin state or filling of the orbitals than the ground state, so their energies don't measure the coupling of its spins.", "Spins are opposed in all of the Pu–Pu pairs at 4.21 Å and in none at 5.96 Å. The spins form alternating (111) layers, 2.4 Å apart. The pairs that O bridges at over 140° are Pu–O–Pu at 4.21 Å (180°), all opposed.", "This is the lowest state found from 19 collinear starts. The list's distances and energies, per Pu, are from rougher runs with fewer k-points, on one structure close to the final one. With the two compared states relaxed and with the full k-points, this state lies 4.0 meV per Pu below parallel spins. The list leaves out further states, from +1.2 up.", "Parallel spins gain 185 meV per Pu on leaving the crystal's symmetry, under which the electrons share a degenerate level's orbitals equally. That comes from filling some of those orbitals rather than others, together with the distortion, and mostly from the filling if the atoms hardly move. The comparison of the orders allows for it.", "Spin–orbit coupling, which the search of orders leaves out, splits an f shell's levels by itself, so the real crystal may gain nothing by distorting.", "A distortion to a lower symmetry strains the crystal by up to 0.2% and shifts atoms by up to 0.08 Å, which is averaged out in the structure that is given. Before that averaging, 2/3 of Pu has 6 O (2 at 2.08, 2 at 2.11 and 2 at 2.19 Å) and 1/3 has 6 O (4 at 2.02 and 2 at 2.13 Å)."]}}